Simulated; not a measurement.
{"formula": "Y2ScIr2", "space_group": "P4/mbm", "property": "plasma frequency and Fermi velocity", "method": {"name": "r²SCAN", "program": "The DFT code and BoltzTraP2 26.3.1", "known_error": "In our tests on 28 metals, its plasma frequencies missed the measured ones by 13% in the median and were mostly too high, most of all in the magnets Fe and FeSn, at 1.7 and 2.6 times the measured."}, "notes": ["BoltzTraP2 interpolated the bands from 110 irreducible k-points. The sums over the Fermi surface are at 300 K, without spin–orbit coupling. The plasma frequency is Drude's, unscreened. All electrons are taken to have one mean free path λ, which isn't calculated. Correlations that make electrons heavier are left out."], "structure": {"cell": {"a": 7.197, "c": 4.18}, "sites": [["Y", "4g", 0.1725, 0.6725, 0], ["Sc", "2b", 0, 0, 0.5], ["Ir", "4h", 0.3671, 0.8671, 0.5]], "relaxed_in": "r²SCAN", "starting_structure": "a calculated one from the Open Quantum Materials Database"}, "values": {"plasma_frequency_eV": 2.82, "rms_fermi_velocity_1e5_m_per_s": 3.52, "resistivity_times_mean_free_path_1e-16_ohm_m2": 23.8, "lowest_plasma_frequency_eV": 2.79, "highest_plasma_frequency_eV": 2.86, "resistivity_times_mean_free_path_along_best_axis_1e-16_ohm_m2": 23.7, "resistivity_times_mean_free_path_along_worst_axis_1e-16_ohm_m2": 24.0}, "ground_state": {"method": "r²SCAN", "program": "dft", "energy_above_hull_meV_per_atom": 97, "magnetic_order": "none"}, "notes_on_the_results": {"notes": ["The plasma frequency is 2.79 eV in the ab plane and 2.86 along c, with a root mean square of 2.82. On their own k-mesh, these sums have 0.53 states per eV and atom at the Fermi level.", "The resistivity times λ is 23.7 × 10⁻¹⁶ Ω m² in the ab plane and 24.0 along c, with a harmonic mean of 23.8."]}, "run_times": {"this_property": ["r²SCAN single point with band energies (10 atoms, 192 k-points, bands at 48 k-points): 10 s on 4 vCPUs (AMD EPYC).", "r²SCAN single point with band energies, 2 runs (10 atoms, 192 k-points): 5 s (bands at 110 k-points) and 24 s (bands at 320 k-points) on 16 vCPUs.", "BoltzTraP2, band interpolation and Boltzmann transport, 2 runs (10 atoms, 6 bands): 3 s (48 irreducible k-points) and 3 s (110 irreducible k-points) on 4 vCPUs (Intel Xeon).", "Together these used 8.8 vCPU-minutes."]}}